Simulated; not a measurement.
{"material": "amorphous Sr₀.₆Ta₀.₄O₁.₆ on Si", "family": "amorphous insulators on silicon, germanium and other cubic channels", "design": {"channel": "Si", "host": "Sr", "guest": "Ta", "share": 0.4, "nitrogen": 0}, "what": "band alignment of amorphous Sr₀.₆Ta₀.₄O₁.₆ and Si(001), as the mean of 10 stacks", "method": "A stack is periodic, with two abrupt interfaces on Si(001), and has no native oxide, interlayer, hydrogen or fixed charge. The insulator has just enough extra anions to take the electrons of the faces' cut bonds. The insulator was melted and quenched between the faces by the learned potential PET-MAD, with every mass set to 25 u, under restraints that keep the channel whole, its back bonds free of anions, the anions apart and the film unpolarised. Then r²SCAN relaxed it for up to about eight steps at one k-point, with the channel's inner planes held, and lined up the two sides by the potentials at their atoms. The insulator's edges are medians over 6 cells of the glass alone, which PET-MAD quenched and r²SCAN relaxed. They are from PBE0 with 1/ε∞ of exact exchange, in one snapshot of PET-MAD's zero-point and 300 K vibrations. The channel's edges are HSE06's at r²SCAN's lattice, with the valence edge raised as spin–orbit coupling raises r²SCAN's. The code is our DFT code, but for the channel's lattice and spin–orbit shift and the glass's ε∞, which are VASP's. The optical permittivity is from r²SCAN in VASP.", "check_against_measurements": {"summary": "This method failed its check, against internal photoemission from one group on 12 channels and photoemission from seven groups on silicon. Between channels, a change in the insulator's conduction edge over the channel's valence edge was 0.68 eV off (root mean square), where 0.5 was allowed and predicting no change gives 0.70. A change of insulator was 0.69 eV off for electrons, against 0.64, and 0.87 for holes, against 0.92. Without silica, both were about twice as far off as predicting no change. Against internal photoemission, the conduction edges of insulators other than silica lay 0.5 eV too low on silicon, on average, and 0.5 eV too high on germanium. Barriers for holes were 0.7 eV too high on average, and Al₂O₃'s and HfO₂'s on silicon 0.9 to 2.3 eV too high. Nine of the alloy channels weren't compared, SiGe among them. The channel's gap, which the barrier for electrons subtracts, is unchecked, as are the density, the permittivity and the bonds.", "properties": {}}, "caveats": ["The potential feels no long-range field, and it sets where the ions near the interface end up, and so the interface's dipole. Melting eight pairs again in r²SCAN moved their mean barriers by up to 0.7 eV, and the standard errors leave that out.", "A stack has a gap if r²SCAN gives it over 0.3 eV at its one k-point. The others are averaged in, and the mean is unsound if they are the majority.", "By our own rule, a cell is partly crystallised if its cations' strongest Bragg peak is over half a perfect crystal's. Glassy ones have 0.15 to 0.4 of it, and some lie between.", "The hybrid's gaps of these glasses can miss those of real films by about 2 eV either way. Silica's is 9.9 eV against a measured 8.9 (Afanas'ev and Stesmans, 2000)."], "percent_of_stacks_with_a_gap": 100.0, "channel_gap_ev": 1.117, "values": {"electron_barrier_ev": 1.195, "hole_barrier_ev": 3.852, "insulator_gap_ev": 6.164, "density_g_cm3": 5.596, "optical_permittivity": 3.178}, "standard_errors_of_sampling": {"electron_barrier_ev": 0.103, "hole_barrier_ev": 0.116, "insulator_gap_ev": 0.085, "density_g_cm3": 0.055, "optical_permittivity": 0.037}, "standard_deviation_between_stacks_ev": 0.236, "with_the_glass_edges_from": {"r2scan": {"electron_barrier_ev": 0.515, "hole_barrier_ev": 2.411}, "hse06": {"electron_barrier_ev": 0.8, "hole_barrier_ev": 3.102}, "dielectric_dependent_pbe0_at_rest": {"electron_barrier_ev": 1.324, "hole_barrier_ev": 3.86}}, "partly_crystallised_but_counted_with_the_rest": {"stacks": "1 of 10", "cells_of_the_glass": "0 of 6"}, "definitions": "The barrier for holes is the channel's valence edge less the insulator's, and that for electrons is the insulator's conduction edge less the channel's. By our own rule, the glass's valence edge passes over one filled level for every 20 anions, which in oxides usually puts it 0.2 to 0.7 eV under the highest, and with nitrogen can put it further. Its conduction edge passes over up to as many empty levels that are spread over fewer than ten atoms.", "run_times": ["r²SCAN and HSE06 on the channel's crystal in our DFT code (8 atoms): 26 s on 16 vCPUs (Intel Xeon).", "melt, quench and vibrations of the glass with PET-MAD, 6 runs (104 atoms): 2,223 to 2,954 s each on 4 vCPUs (AMD EPYC).", "r²SCAN relaxation of the glass in our DFT code, 6 runs (104 atoms): 167 to 684 s each on 16 vCPUs (AMD EPYC).", "levels of the glass in our DFT code, once with HSE06 and twice with dielectric-dependent PBE0, 6 runs (104 atoms): 292 to 450 s each on 16 vCPUs (AMD EPYC).", "melt and quench of the insulator on the channel with PET-MAD, 10 runs (208 atoms): 843 to 2,215 s each on 16 vCPUs (AMD EPYC, Intel Xeon).", "r²SCAN relaxation of the stack in our DFT code, 10 runs (208 atoms): 135 to 441 s each on 16 vCPUs (AMD EPYC, Intel Xeon)."]}